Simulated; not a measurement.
{"material": "β-Al₁.₂₅In₀.₅Ga₀.₂₅O₃/β-Al₀.₂₅Ga₁.₇₅O₃ on β-Ga₂O₃(−201)", "family": "junctions of β-Ga₂O₃'s alloys", "design": {"substrate": "beta-Ga2O3", "face": "-201", "first": "beta-Al1.25In0.5Ga0.25O3", "second": "beta-Al0.25Ga1.75O3"}, "junction": "β-Al₁.₂₅In₀.₅Ga₀.₂₅O₃/β-Al₀.₂₅Ga₁.₇₅O₃ on β-Ga₂O₃(−201)", "structure": "β-gallia", "substrate": "β-Ga₂O₃", "face": "(−201)", "method": {"program": "dft", "version": "0.2.0 for most permittivities and relaxations of superlattices", "settings": "PAW at 520 eV. Each layer is relaxed in r²SCAN as a strained bulk crystal. Its band edges are those of a dielectric-dependent hybrid, which is PBE0 with its share of exact exchange set once to the inverse of the layer's electronic permittivity in r²SCAN. r²SCAN adds the shifts from a finer k-mesh and from spin–orbit coupling. The potentials at the atoms of an r²SCAN superlattice line up the two layers, whose middles are held while the interfaces relax, and the barriers are the mean of its two interfaces'."}, "check_against_measurements": {"summary": "The barrier for electrons was compared with 10 measured junctions of β-(Al,Ga)₂O₃ on β-Ga₂O₃ (Bhuiyan et al., 2020, 2021 and 2023; Wakabayashi et al., 2018), each a valence offset from photoemission plus measured gaps, with up to 52% Al, which was rounded to eighths. Its mean error was 0.07 eV in a value and 0.12 eV in a change between two junctions, but nine of the ten come from one laboratory and are uncertain by 0.15 to 0.2 eV, and four are on (100), which isn't offered here since its calculated value depends by up to 0.2 eV on where the alloy's cell is cut. The barrier for holes, on which the type of alignment rests, failed its check, and the face's effect, alloys with In or more Al, other substrates and the gaps are unchecked.", "properties": {"barrier for electrons": {"bar": "met", "least_change_taken_as_resolved": "0.2 eV"}}, "failed": {"barrier for holes": "an error in a change of 0.133 eV, against a bar of 0.06 and 0.125 for predicting no change"}}, "warnings": "An alloy is one small ordered cell, the interfaces are undoped, and the atoms don't vibrate. Whether a layer could be grown, or would relax its strain, separate or take another structure, is untested.", "definitions": "The barrier for electrons is the second layer's conduction edge less the first's, and that for holes is the first's valence edge less the second's. Of the four methods, the last is the result, and the only one that the check against measurements speaks of. The substrate only sets the lattice in the plane. Strain is positive under tension, against a lattice that in an alloy is interpolated linearly between calculated ones.", "barriers_from_the_first_layer_into_the_second_eV": {"r²SCAN": {"electrons": -0.455, "holes": 0.345}, "HSE06": {"electrons": -0.365, "holes": 0.322}, "dielectric-dependent hybrid": {"electrons": -0.459, "holes": 0.121}, "that hybrid with spin–orbit coupling": {"electrons": -0.459, "holes": 0.12}}, "calculated_alignment": "staggered (type II)", "layers": [{"material": "β-Al₁.₂₅In₀.₅Ga₀.₂₅O₃", "is_an_ordered_model_of_an_alloy": true, "strains_along_the_cell_vectors_in_the_plane_percent": [-1.17, -0.43], "principal_strains_in_the_plane_percent": [-1.17, -0.43], "strain_along_the_growth_percent": 1.04, "mean_bonds_A": {"In–O": 2.131, "Al–O": 1.967, "Al–O in tetrahedra": 1.781, "Ga–O in tetrahedra": 1.821}, "electronic_permittivity_r2scan": 3.32, "share_of_exact_exchange": 0.301, "orbitals_of_the_edges_r2scan": {"valence": {"O 2p": 0.97, "Al 3p": 0.019}, "conduction": {"O 2s": 0.272, "O 2p": 0.119, "In 5s": 0.265, "In 5p": 0.023, "Al 3s": 0.17, "Al 3p": 0.009, "Ga 4s": 0.141}}, "gap_eV": {"r²SCAN": 3.265, "HSE06": 4.337, "dielectric-dependent hybrid": 5.584, "that hybrid with spin–orbit coupling": 5.586}, "structure_before_relaxing_A": {"symbols": ["O", "O", "O", "O", "O", "O", "O", "O", "O", "O", "O", "O", "In", "Al", "In", "Al", "Al", "Al", "Al", "Ga"], "cell": [[14.736743, 0.0, 0.0], [0.0, 3.039, 0.0], [3.444544, 0.0, 4.696088]], "positions": [[3.296923, 0.0, 1.019051], [10.665294, 1.5195, 1.019051], [13.062981, 0.0, 1.033139], [5.694609, 1.5195, 1.033139], [8.222229, 0.0, 1.244463], [15.590601, 1.5195, 1.244463], [9.959059, 0.0, 3.451625], [2.590687, 1.5195, 3.451625], [5.118307, 0.0, 3.662949], [12.486679, 1.5195, 3.662949], [14.884365, 0.0, 3.677037], [7.515993, 1.5195, 3.677037], [5.03116, 0.0, 0.028177], [12.399532, 1.5195, 0.028177], [13.150128, 0.0, 4.667912], [5.781756, 1.5195, 4.667912], [14.736586, 0.0, 1.807994], [7.368214, 1.5195, 1.807994], [3.444702, 0.0, 2.888094], [10.813073, 1.5195, 2.888094]]}, "structure_after_relaxing_A": {"symbols": ["O", "O", "O", "O", "O", "O", "O", "O", "O", "O", "O", "O", "In", "Al", "In", "Al", "Al", "Al", "Al", "Ga"], "cell": [[14.736743, 0.0, 0.0], [0.0, 3.039, 0.0], [3.430184, 0.0, 4.722011]], "positions": [[3.095505, 0.0, 1.123852], [10.918513, 1.5195, 0.992633], [13.229359, -0.0, 0.895846], [5.720578, 1.5195, 1.208305], [8.084279, 0.0, 1.398273], [15.520589, 1.5195, 1.27329], [10.021663, -0.0, 3.37841], [2.645405, 1.5195, 3.436139], [4.931233, 0.0, 3.813893], [12.537197, 1.5195, 3.503108], [15.072173, -0.0, 3.593595], [7.247699, 1.5195, 3.686165], [4.952433, 0.0, 0.028841], [12.579354, 1.5195, -0.063637], [13.196199, 0.0, 4.73338], [5.581914, 1.5195, 4.759197], [14.77426, -0.0, 1.795963], [7.295147, 1.5195, 1.911477], [3.383187, 0.0, 2.924111], [10.882584, 1.5195, 2.827267]]}}, {"material": "β-Al₀.₂₅Ga₁.₇₅O₃", "is_an_ordered_model_of_an_alloy": true, "strains_along_the_cell_vectors_in_the_plane_percent": [0.47, 0.53], "principal_strains_in_the_plane_percent": [0.47, 0.53], "strain_along_the_growth_percent": -0.39, "mean_bonds_A": {"Al–O": 1.949, "Ga–O": 1.999, "Ga–O in tetrahedra": 1.846}, "electronic_permittivity_r2scan": 3.67, "share_of_exact_exchange": 0.272, "orbitals_of_the_edges_r2scan": {"valence": {"O 2p": 0.984, "Ga 3d": 0.011}, "conduction": {"O 2s": 0.313, "O 2p": 0.026, "Al 3s": 0.04, "Ga 4s": 0.609, "Ga 4p": 0.011}}, "gap_eV": {"r²SCAN": 3.155, "HSE06": 4.294, "dielectric-dependent hybrid": 5.246, "that hybrid with spin–orbit coupling": 5.247}, "structure_before_relaxing_A": {"symbols": ["O", "O", "O", "O", "O", "O", "O", "O", "O", "O", "O", "O", "Al", "Ga", "Ga", "Ga", "Ga", "Ga", "Ga", "Ga"], "cell": [[14.736743, 0.0, 0.0], [0.0, 3.039, 0.0], [3.402257, 0.0, 4.657351]], "positions": [[3.287746, 0.0, 1.010645], [10.656118, 1.5195, 1.010645], [13.053677, 0.0, 1.024617], [5.685306, 1.5195, 1.024617], [8.211023, 0.0, 1.234198], [15.579395, 1.5195, 1.234198], [9.927978, 0.0, 3.423153], [2.559606, 1.5195, 3.423153], [5.085323, 0.0, 3.632734], [12.453695, 1.5195, 3.632734], [14.851254, 0.0, 3.646706], [7.482883, 1.5195, 3.646706], [5.030906, 0.0, 0.027944], [12.399278, 1.5195, 0.027944], [13.108094, 0.0, 4.629407], [5.739723, 1.5195, 4.629407], [14.720306, 0.0, 1.79308], [7.351934, 1.5195, 1.79308], [3.418695, 0.0, 2.864271], [10.787067, 1.5195, 2.864271]]}, "structure_after_relaxing_A": {"symbols": ["O", "O", "O", "O", "O", "O", "O", "O", "O", "O", "O", "O", "Al", "Ga", "Ga", "Ga", "Ga", "Ga", "Ga", "Ga"], "cell": [[14.736743, 0.0, 0.0], [0.0, 3.039, 0.0], [3.432962, 0.0, 4.652883]], "positions": [[3.368711, 0.0, 0.991434], [10.654506, 1.5195, 1.024085], [13.08203, 0.0, 1.016661], [5.683119, 1.5195, 0.95898], [8.193188, -0.0, 1.232656], [15.615507, 1.5195, 1.220274], [9.892253, -0.0, 3.465422], [2.59702, 1.5195, 3.422], [5.134823, 0.0, 3.61963], [12.437249, 1.5195, 3.636368], [14.863628, -0.0, 3.646356], [7.541167, 1.5195, 3.656634], [5.032664, 0.0, 0.010195], [12.402279, 1.5195, 0.020639], [13.109894, -0.0, 4.644942], [5.801501, 1.5195, 4.635885], [14.74413, 0.0, 1.785835], [7.320147, 1.5195, 1.794078], [3.464988, 0.0, 2.856293], [10.758251, 1.5195, 2.89046]]}}], "superlattice": {"thicknesses_A": {"β-Al₀.₂₅Ga₁.₇₅O₃": 14.0, "β-Al₁.₂₅In₀.₅Ga₀.₂₅O₃": 14.2}, "atoms_held": [1, 4, 7, 10, 13, 16, 19, 22, 25, 28, 31, 34, 37, 40, 43, 46, 49, 52, 55, 58, 61, 64, 67, 70, 73, 76, 79, 82, 85, 88, 91, 94, 97, 100, 103, 106, 109, 112, 115, 118], "structure_before_relaxing_A": {"symbols": ["O", "O", "O", "O", "O", "O", "O", "O", "O", "O", "O", "O", "O", "O", "O", "O", "O", "O", "O", "O", "O", "O", "O", "O", "O", "O", "O", "O", "O", "O", "O", "O", "O", "O", "O", "O", "Al", "Al", "Al", "Ga", "Ga", "Ga", "Ga", "Ga", "Ga", "Ga", "Ga", "Ga", "Ga", "Ga", "Ga", "Ga", "Ga", "Ga", "Ga", "Ga", "Ga", "Ga", "Ga", "Ga", "O", "O", "O", "O", "O", "O", "O", "O", "O", "O", "O", "O", "O", "O", "O", "O", "O", "O", "O", "O", "O", "O", "O", "O", "O", "O", "O", "O", "O", "O", "O", "O", "O", "O", "O", "O", "In", "In", "In", "Al", "Al", "Al", "In", "In", "In", "Al", "Al", "Al", "Al", "Al", "Al", "Al", "Al", "Al", "Al", "Al", "Al", "Ga", "Ga", "Ga"], "cell": [[14.736743, 0.0, 0.0], [0.0, 3.039, 0.0], [5.852695, 0.0, 28.124682]], "positions": [[3.368711, 0.0, 0.991434], [6.801673, 0.0, 5.644317], [10.234635, 0.0, 10.2972], [10.654506, 1.5195, 1.024085], [14.087468, 1.5195, 5.676968], [2.783687, 1.5195, 10.329851], [13.08203, 0.0, 1.016661], [1.778249, 0.0, 5.669544], [5.211211, 0.0, 10.322427], [5.683119, 1.5195, 0.95898], [9.116081, 1.5195, 5.611863], [12.549043, 1.5195, 10.264746], [8.193188, 0.0, 1.232656], [11.62615, 0.0, 5.885539], [15.059112, 0.0, 10.538422], [0.878764, 1.5195, 1.220274], [4.311726, 1.5195, 5.873157], [7.744688, 1.5195, 10.52604], [9.892253, 0.0, 3.465422], [13.325215, 0.0, 8.118305], [16.758177, 0.0, 12.771188], [2.59702, 1.5195, 3.422], [6.029982, 1.5195, 8.074883], [9.462944, 1.5195, 12.727766], [5.134823, 0.0, 3.61963], [8.567785, 0.0, 8.272513], [12.000747, 0.0, 12.925396], [12.437249, 1.5195, 3.636368], [15.870211, 1.5195, 8.289251], [4.56643, 1.5195, 12.942134], [14.863628, 0.0, 3.646356], [3.559847, 0.0, 8.299239], [6.992809, 0.0, 12.952122], [7.541167, 1.5195, 3.656634], [10.974129, 1.5195, 8.309517], [14.407091, 1.5195, 12.9624], [5.032664, 0.0, 0.010195], [8.465626, 0.0, 4.663078], [11.898588, 0.0, 9.315961], [12.402279, 1.5195, 0.020639], [1.098498, 1.5195, 4.673522], [4.53146, 1.5195, 9.326405], [13.109894, 0.0, 4.644942], [16.542856, 0.0, 9.297825], [5.239075, 0.0, 13.950708], [5.801501, 1.5195, 4.635885], [9.234463, 1.5195, 9.288768], [12.667425, 1.5195, 13.941651], [14.74413, 0.0, 1.785835], [3.440349, 0.0, 6.438718], [6.873311, 0.0, 11.091601], [7.320147, 1.5195, 1.794078], [10.753109, 1.5195, 6.446961], [14.186071, 1.5195, 11.099844], [3.464988, 0.0, 2.856293], [6.89795, 0.0, 7.509176], [10.330912, 0.0, 12.162059], [10.758251, 1.5195, 2.89046], [14.191213, 1.5195, 7.543343], [2.887432, 1.5195, 12.196226], [13.394391, 0.0, 15.082501], [16.824575, 0.0, 19.804512], [5.518016, 0.0, 24.526523], [6.480656, 1.5195, 14.951282], [9.91084, 1.5195, 19.673293], [13.341024, 1.5195, 24.395304], [8.791502, 0.0, 14.854495], [12.221686, 0.0, 19.576506], [15.65187, 0.0, 24.298517], [16.019464, 1.5195, 15.166954], [4.712905, 1.5195, 19.888965], [8.143089, 1.5195, 24.610976], [3.646422, 0.0, 15.356922], [7.076606, 0.0, 20.078933], [10.50679, 0.0, 24.800944], [11.082732, 1.5195, 15.231939], [14.512916, 1.5195, 19.95395], [17.9431, 1.5195, 24.675961], [5.583806, 0.0, 17.337059], [9.01399, 0.0, 22.05907], [12.444174, 0.0, 26.781081], [12.944291, 1.5195, 17.394788], [16.374475, 1.5195, 22.116799], [19.804659, 1.5195, 26.83881], [15.230119, 0.0, 17.772542], [18.660303, 0.0, 22.494553], [7.353744, 0.0, 27.216564], [8.09934, 1.5195, 17.461757], [11.529524, 1.5195, 22.183768], [14.959708, 1.5195, 26.905779], [10.634316, 0.0, 17.552244], [14.0645, 0.0, 22.274255], [17.494684, 0.0, 26.996266], [17.546585, 1.5195, 17.644814], [6.240026, 1.5195, 22.366825], [9.67021, 1.5195, 27.088836], [15.251319, 0.0, 13.98749], [3.94476, 0.0, 18.709501], [7.374944, 0.0, 23.431512], [8.141497, 1.5195, 13.895012], [11.571681, 1.5195, 18.617023], [15.001865, 1.5195, 23.339034], [8.758342, 0.0, 18.692029], [12.188526, 0.0, 23.41404], [9.766015, 0.0, 0.011369], [15.8808, 1.5195, 18.717846], [19.310984, 1.5195, 23.439857], [2.15173, 1.5195, 0.037186], [10.336403, 0.0, 15.754612], [13.766587, 0.0, 20.476623], [17.196771, 0.0, 25.198634], [17.594033, 1.5195, 15.870126], [6.287474, 1.5195, 20.592137], [9.717658, 1.5195, 25.314148], [13.682073, 0.0, 16.88276], [17.112257, 0.0, 21.604771], [5.805698, 0.0, 26.326782], [6.444727, 1.5195, 16.785916], [9.874911, 1.5195, 21.507927], [13.305095, 1.5195, 26.229938]]}, "structure_after_relaxing_A": {"symbols": ["O", "O", "O", "O", "O", "O", "O", "O", "O", "O", "O", "O", "O", "O", "O", "O", "O", "O", "O", "O", "O", "O", "O", "O", "O", "O", "O", "O", "O", "O", "O", "O", "O", "O", "O", "O", "Al", "Al", "Al", "Ga", "Ga", "Ga", "Ga", "Ga", "Ga", "Ga", "Ga", "Ga", "Ga", "Ga", "Ga", "Ga", "Ga", "Ga", "Ga", "Ga", "Ga", "Ga", "Ga", "Ga", "O", "O", "O", "O", "O", "O", "O", "O", "O", "O", "O", "O", "O", "O", "O", "O", "O", "O", "O", "O", "O", "O", "O", "O", "O", "O", "O", "O", "O", "O", "O", "O", "O", "O", "O", "O", "In", "In", "In", "Al", "Al", "Al", "In", "In", "In", "Al", "Al", "Al", "Al", "Al", "Al", "Al", "Al", "Al", "Al", "Al", "Al", "Ga", "Ga", "Ga"], "cell": [[14.736743, 0.0, 0.0], [0.0, 3.039, 0.0], [5.852695, 0.0, 28.124682]], "positions": [[3.265043, 0.0, 0.929224], [6.801673, 0.0, 5.644317], [10.225381, 0.0, 10.307239], [10.803594, 1.5195, 1.062172], [14.087468, 1.5195, 5.676968], [2.805297, 1.5195, 10.280616], [13.167369, 0.0, 0.93028], [1.778249, 0.0, 5.669544], [5.205427, 0.0, 10.35248], [5.562835, 1.5195, 0.922923], [9.116081, 1.5195, 5.611863], [12.532673, 1.5195, 10.251579], [8.006843, 0.0, 1.274602], [11.62615, 0.0, 5.885539], [15.067517, 0.0, 10.566278], [0.940924, 1.5195, 1.206462], [4.311726, 1.5195, 5.873157], [7.726282, 1.5195, 10.507058], [9.883803, 0.0, 3.44234], [13.325215, 0.0, 8.118305], [16.970494, 0.0, 12.676051], [2.612044, 1.5195, 3.423621], [6.029982, 1.5195, 8.074883], [9.390006, 1.5195, 12.724801], [5.132464, 0.0, 3.580717], [8.567785, 0.0, 8.272513], [11.889084, 0.0, 13.027445], [12.456366, 1.5195, 3.652714], [15.870211, 1.5195, 8.289251], [4.674889, 1.5195, 12.97891], [14.873283, 0.0, 3.632647], [3.559847, 0.0, 8.299239], [7.080576, 0.0, 12.980162], [7.523014, 1.5195, 3.678635], [10.974129, 1.5195, 8.309517], [14.217836, 1.5195, 12.939408], [4.918413, 0.0, -0.021914], [8.465626, 0.0, 4.663078], [11.883816, 0.0, 9.313079], [12.51388, 1.5195, -0.086067], [1.098498, 1.5195, 4.673522], [4.545209, 1.5195, 9.31156], [13.128332, 0.0, 4.649403], [16.542856, 0.0, 9.297825], [5.323309, 0.0, 13.978107], [5.787374, 1.5195, 4.637537], [9.234463, 1.5195, 9.288768], [12.520325, 1.5195, 14.063845], [14.799478, 0.0, 1.75592], [3.440349, 0.0, 6.438718], [6.885271, 0.0, 11.127292], [7.154016, 1.5195, 1.843033], [10.753109, 1.5195, 6.446961], [14.157666, 1.5195, 11.081749], [3.446439, 0.0, 2.797762], [6.89795, 0.0, 7.509176], [10.269661, 0.0, 12.18457], [10.787552, 1.5195, 2.919811], [14.191213, 1.5195, 7.543343], [3.065295, 1.5195, 12.113988], [13.475505, 0.0, 15.138794], [16.824575, 0.0, 19.804512], [5.519652, 0.0, 24.51348], [6.330322, 1.5195, 14.936438], [9.91084, 1.5195, 19.673293], [13.293149, 1.5195, 24.461344], [8.704256, 0.0, 14.928463], [12.221686, 0.0, 19.576506], [15.640763, 0.0, 24.282859], [16.137055, 1.5195, 15.170554], [4.712905, 1.5195, 19.888965], [8.144272, 1.5195, 24.631958], [3.817063, 0.0, 15.315359], [7.076606, 0.0, 20.078933], [10.488995, 0.0, 24.753712], [11.013082, 1.5195, 15.259134], [14.512916, 1.5195, 19.95395], [17.942825, 1.5195, 24.679048], [5.62115, 0.0, 17.397637], [9.01399, 0.0, 22.05907], [12.217534, 0.0, 26.874805], [12.947231, 1.5195, 17.405245], [16.374475, 1.5195, 22.116799], [19.864392, 1.5195, 26.824902], [15.248083, 0.0, 17.79301], [18.660303, 0.0, 22.494553], [7.44388, 0.0, 27.131236], [8.101879, 1.5195, 17.436772], [11.529524, 1.5195, 22.183768], [14.81633, 1.5195, 26.918291], [10.632406, 0.0, 17.569998], [14.0645, 0.0, 22.274255], [17.409306, 0.0, 26.967381], [17.585987, 1.5195, 17.610516], [6.240026, 1.5195, 22.366825], [9.832565, 1.5195, 27.094066], [15.339209, 0.0, 14.007329], [3.94476, 0.0, 18.709501], [7.389028, 0.0, 23.431687], [8.031146, 1.5195, 13.990802], [11.571681, 1.5195, 18.617023], [14.985706, 1.5195, 23.347395], [8.74088, 0.0, 18.691483], [12.188526, 0.0, 23.41404], [9.692808, 0.0, 0.003076], [15.900069, 1.5195, 18.720933], [19.310984, 1.5195, 23.439857], [2.286129, 1.5195, -0.07804], [10.272306, 0.0, 15.796056], [13.766587, 0.0, 20.476623], [17.178064, 0.0, 25.163792], [17.73686, 1.5195, 15.822667], [6.287474, 1.5195, 20.592137], [9.742796, 1.5195, 25.310916], [13.702901, 0.0, 16.932876], [17.112257, 0.0, 21.604771], [5.861062, 0.0, 26.294893], [6.424542, 1.5195, 16.774023], [9.874911, 1.5195, 21.507927], [13.120961, 1.5195, 26.322601]]}}, "run_times": ["r²SCAN relaxation of a strained layer in the DFT code (20 atoms): 32 s on 16 vCPUs (AMD EPYC).", "r²SCAN bands and permittivity of a strained layer in the DFT code (20 atoms): 71 s on 16 vCPUs (Intel Xeon).", "r²SCAN, HSE06, dielectric-dependent hybrid and spin–orbit levels of a strained layer in the DFT code (20 atoms): 43 s on 16 vCPUs (AMD EPYC).", "r²SCAN relaxation of a strained layer in the DFT code (20 atoms): 32 s on 16 vCPUs (AMD EPYC).", "r²SCAN bands and permittivity of a strained layer in the DFT code (20 atoms): 239 s on 16 vCPUs (AMD EPYC).", "r²SCAN, HSE06, dielectric-dependent hybrid and spin–orbit levels of a strained layer in the DFT code (20 atoms): 39 s on 16 vCPUs (AMD EPYC).", "r²SCAN relaxation of the superlattice (120 atoms): 96 s on 16 vCPUs (AMD EPYC)."]}